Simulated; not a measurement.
{"fragment": "CCO", "formula": "C2O", "face": "Co(0001)", "about": "Part of a network of reactions for the thermal atomic layer deposition of Co on itself. The slab was cut from the crystal at rev-vdW-DF2's lattice (a = 2.478, c = 4.003 Å), and is 6.0 Å thick, with its lowest 50% of atoms held. It's a magnet in rev-vdW-DF2, with up to 1.7 μB on an atom, and the learned potentials that proposed its structures take no spin. In rev-vdW-DF2's tests of this slab with Cl, CO and an adatom, a finer k-mesh than the energies' moved an energy of adsorption by up to 0.02 eV (1.2%), a wider cell (where the site was the same) by 0.01 eV (0.7%), and more held layers by 0.02 eV (0.9%), where the percentages are of those energies' mean size. r²SCAN+rVV10 makes the clean slab a stronger magnet than rev-vdW-DF2 does (1.80 μB an atom against 1.67), and can stand apart on it: counted from CH₄ and H₂, it puts a C atom 0.67 eV higher, against at most 0.13 on the pure metals without spin.", "method": "Plane-wave PAW DFT. rev-vdW-DF2 made the structures and vibrations, from starts that learned potentials proposed, and r²SCAN+rVV10, optB88-vdW and RPBE are single points on those structures. optB88-vdW is close kin to rev-vdW-DF2, so their agreement shows little, and RPBE has no dispersion, so it binds large fragments too weakly. A star marks what is adsorbed. Each fragment is alone in its cell on a clean face, where a film that grows is crowded and rough. Energies are electronic, with no zero-point energy unless they say so. The slab is Co64, with its lowest 32 atoms held, in a cell of 0.85 nm² by 22.5 Å, with a dipole correction. Its k-mesh is 2×2 shifted for structures and 3×3 shifted for energies, which are extrapolated from a Gaussian smearing of 0.2 eV. Each energy had a search for lower electronic states. rev-vdW-DF2's also tested for a magnet, and the other methods have spin only where it found one. Free molecules and solids were relaxed in rev-vdW-DF2 too, in cells and meshes of their own, and each method has one cutoff for them and the slab. Atoms count as bonded within 1.22 times the sum of their covalent radii plus 0.1 Å, and hollows of different stacking aren't told apart. Wavenumbers are with the slab held still, so by the reduced mass the stretch of a bond to one of its atoms is too low, by up to about half where that atom is much the lighter.", "search": "The learned potential PET-MAD relaxed 112 starts, which were made by docking it at random sites. It then tried 64 changes to the lowest. Another learned potential relaxed 144 more starts. DFT relaxed 5 of the proposed structures.", "known_errors": ["Against 9 binding energies of H, O and small molecules on Ru, Rh and Ir, derived from measurements, the mean absolute error was 0.33 eV (29% of the mean size) in rev-vdW-DF2, 0.49 (43%) in r²SCAN+rVV10, 0.33 (29%) in optB88-vdW and 0.29 (25%) in RPBE. In rev-vdW-DF2, all of them were too strong. RPBE's error is mostly that of NH₃ and two alkanes, which it binds too weakly or not at all. In rev-vdW-DF2, 7 differences between them of over 0.2 eV (0.61 on average) were 25% off, and 100% had the right sign. So rev-vdW-DF2 missed our pass mark (0.2 eV and 25%, with differences under 50% off and 85% right in sign). Trends between faces are barely tested. No measured case had a halogen, a precursor or a large ligand, or was on Mo or a compound.", "No measured case had B, Si, P, a bare cluster or a C–C scission, and the error in an energy of formation grows with each atom.", "A random 75 early fragments were searched again, about three times as hard and from another seed. In rev-vdW-DF2 that found a state over 0.1 eV lower (3% of a mean formation energy) in 6 of them, by at most 0.8 eV. The larger ones among them had had about 50 to 65 starts on PET-MAD, where later ones have 112."], "first_starts_that_became_something_else_on_PET-MAD": {"C2* + O*": 1}, "formation_energy_eV": {"reaction": "2 CH4(g) + H2O(g) → CCO* + 5 H2(g)", "rev-vdW-DF2": 2.98, "r²SCAN+rVV10": 3.49, "optB88-vdW": 2.92, "RPBE": 3.65, "range": "0.73 eV, 22% of their mean size (0.57 eV without RPBE)", "signs": "agree"}, "in_rev-vdW-DF2": {"bonded": "C to 3 Co", "bonds_to_the_slab_Å": {"C1–Co(s)": [1.93, 1.93, 1.93]}, "own_bonds_Å": {"C1–C2": 1.32, "C2–O3": 1.17}, "bader_charge_e": -0.59, "bader_charges_e": {"C1": -0.38, "C2": 0.83, "O3": -1.05}, "work_function_eV": {"clean": 5.21, "with_it": 5.43}, "d_band_centre_of_the_bonded_atoms_when_clean_eV": -1.39, "moment_of_the_cell_μB": {"clean": 106.89, "with_it": 106.07}, "largest_move_of_a_slab_atom_Å": 0.08, "wavenumbers_cm-1": "44 45 293 317 323 556 558 1229 2071", "poses_and_their_eV_above_it_on_the_structures_mesh": [["C to 3 Co", 0.0], ["C to 3 Co", 0.04], ["C to 3 Co (×2)", 0.39]], "structure_Å": "C1 0.00 0.00 1.29; C2 0.00 0.00 2.61; O3 0.00 0.00 3.78; Co(s) -1.28 -0.74 0.05; Co(s) 0.00 1.48 0.05; Co(s) 1.29 -0.74 0.05"}, "run_times": ["a search for a fragment's poses with the learned potential PET-MAD (67 atoms): 411 s on 16 vCPUs (Intel Xeon).", "relaxations with a learned potential, and not DFT (67 atoms): 14 s on one shared H100.", "rev-vdW-DF2 relaxation of a slab, 6 runs (64 to 67 atoms): 82 to 795 s each on 16 vCPUs (AMD EPYC, Intel Xeon).", "rev-vdW-DF2 single point on a slab, with a search for lower electronic states, 3 runs (64 to 67 atoms): 138 to 294 s each on 16 vCPUs (AMD EPYC, Intel Xeon).", "r²SCAN+rVV10 single point on a slab, with a search for lower electronic states, 2 runs (64 to 67 atoms): 241 to 565 s each on 16 vCPUs (AMD EPYC, Intel Xeon).", "optB88-vdW single point on a slab, with a search for lower electronic states, 2 runs (64 to 67 atoms): 277 to 278 s each on 16 vCPUs (Intel Xeon).", "RPBE single point on a slab, with a search for lower electronic states, 2 runs (64 to 67 atoms): 124 to 404 s each on 16 vCPUs (AMD EPYC, Intel Xeon).", "rev-vdW-DF2 force constants of an adsorbate by finite differences in the DFT code (67 atoms): 515 s on 16 vCPUs (Intel Xeon)."]}